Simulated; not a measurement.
{"subject": "A step of wet etching: the Si–H bond of SiH(SiH₃)₂–H, attacked in water by HO₂⁻, as an oxidant, with 1 further water molecule", "context": "The cluster is a free molecule that stands for one site of silicon, with no lattice to hold it. The etchant is met in the SC-1 clean. Clusters and etchants are crossed systematically, so this needn't be a workable etch, and one step's rate isn't a film's etch rate.", "cluster_smiles": "[SiH3][SiH:1]([SiH3])[H:2]", "etchant_smiles": "[O-:3][OH:4]", "numbered_atoms": "1 is the centre, 2 leaves it, and 3 or an atom like it attacks, and parts from 4. Protons on N, O, S and halogens are free to move, so the names are of the starting forms.", "total_charge": -1, "method": {"search": "A learned potential (OrbMol-v2), with a correction for the solvent that we fitted to DFT, searched at random for the complexes, intermediates and saddles, with protons passing directly or by way of the other molecules. It kept only paths on which the named etchant breaks the named bond, though a water may bind the centre too, and which leave the cluster's other bonds whole. So an attack by another of the molecules, on another bond or on a capping group may be faster. Most of that search ran on a quicker network that we taught to copy the potential, which then refined the lowest. All structures are closed shells, so no path by way of radicals, or of the solid's own electrons and holes, was searched.", "structures_and_vibrations": "B3LYP-D4 in PySCF, in a C-PCM continuum of water with SMD's radii (but at least 2 Å for metals), then converged the lowest candidates, followed each saddle downhill to both its ends by relaxations in short steps, and gave the vibrations, by differences of its forces. Its basis is def2-SVP on H to F, and def2-TZVP on heavier atoms without the main groups' f functions, with diffuse functions on N, chalcogens and halogens. Every structure, vibration and energy here is from DFT or beyond. ", "energies": "Final energies are single points by PySCF, in the def2-TZVPD basis with density fitting, in SMD's continuum of water at 25 °C, with SMD18's radii for Br and I and at least 2 Å for each metal. Elements past Kr have def2's scalar-relativistic core potentials, and there is no other relativity, no spin–orbit coupling and no counterpoise correction. The second continuum is C-PCM, with 1.2 times the van der Waals radii (1.32 Å for H, and at least 2.4 Å for metals) and no surface tensions. The values in a vacuum are on the same structures. There most ions with two or more negative charges don't bind their last electrons, which only the basis holds in. CCSD(T) is a composite estimate of its basis limit in a vacuum, with ωB97M-V's solvation energy added: Hartree–Fock in quadruple zeta, MP2's correlation extrapolated from triple and quadruple zeta (both by PySCF), and Psi4's DLPNO-CCSD(T) less its local MP2 in triple zeta, with its normal cut-offs, but for a tight one on pairs and looser ones on triples. The bases are jun-cc-pV(n+d)Z for H, B to F and Al to Cl, cc-pwCVnZ for the d block, and aug-cc-pwCVnZ less its highest diffuse shell for the heavier p block, with core potentials from Cu on. The d block's outer cores and the heavier p block's d shells are correlated, and other cores are frozen. On 14 small reactions of ours, the local approximation was 0.014 eV (0.6% of their mean size) from canonical CCSD(T) on average, and at most 0.04 eV (3%), and bound every complex a little too weakly. ωB97M-V was repeated in def2-QZVPPD, as a check of the basis. Psi4 repeated ωB97M-V as a second code, with PCMSolver's IEF-PCM on the same spheres, in the median of five tilings. It began from PySCF's orbitals in a small basis, and took from PySCF SMD's surface tensions and any core potentials' integrals.", "charges_and_bond_orders": "Charges, Wiberg's bond orders (both in intrinsic atomic orbitals) and frontier levels are ωB97M-V's in SMD. Atoms are numbered by their lines in that point's own structure, and angles are in degrees.", "free_energies": "A free energy adds to each method's energy the zero-point and thermal terms of a rigid rotor and harmonic oscillator, with Grimme's free-rotor entropy for soft modes, at 1 mol/L. Each state is the lowest arrangement that was found for it, with no symmetry number or entropy of conformers, so values are for one bond. Changes of conformer and of hydrogen bonds, the moves of protons away from an intermediate's centre or within the reactants' and products' complexes, and a metal's uptake of water are all taken to be fast.", "barriers_and_rates": "The barrier is the largest rise in free energy along the path, from the separate reactants, their complex, or any intermediate that is reached before that rise's top. B3LYP-D4, with estimated thermal terms, judges which minima off the path are so reached. But where such a minimum seemed deep enough to raise the barrier, and its way in lay within about 30 kJ/mol of that top, ωB97M-V at 25 °C settles it for all methods. Every method's barrier is along the path that is lowest by ωB97M-V, which needn't be its own lowest. Rates are Eyring's, with no tunnelling or recrossing. The continuum is that of pure water at 25 °C at every temperature, which is a rough stand-in for a hot or concentrated bath, and its own entropy is counted in the energy. Bringing molecules together costs a gas's entropy here, so a barrier from the separate reactants probably grows too fast with temperature, by roughly 15 kJ/mol in 100 K, and these rates give no reliable activation energy."}, "known_errors": "These calculations missed their check against measurements, in every method. On 31 measured rates of molecules in water, ωB97M-V's barriers are 13 kJ/mol (17%) off on average, which is over a hundredfold in rate. It orders 49 of 53 clearly different pairs of molecules' rates rightly, but its differences are about as far off as the measured ones are large. Against 19 etch rates of Si, Ge and their compounds, each taken as one site's barrier, it's 27 kJ/mol (30%) off, and orders only 16 of 21 clear pairs rightly, so it doesn't predict selectivities. Its 22 activation energies are 30 kJ/mol (51%) too low on average. No molecule tested an oxidation, fluoride's attack on Si, or any bond of Si or Ge but Si–O, and nothing tested HfO₂, ZrO₂, a low-k film or any III–V compound but AlN. For Si–Si and Si–H bonds, ωB97M-V's barriers are 4 kJ/mol (5%) off on average against five etch rates of silicon, in baths with no oxidant. The continuum alone hydrates a small ion too weakly, so with few waters the separate reactants lie too high, by tens of kJ/mol where there are none, and the levels above them are too low. The barrier can still be much higher, with so little water to carry a proton or hydrate the group that leaves. In our oxidations by peroxides, ωB97M-V is on average 14 kJ/mol (about 12% of the barrier) above CCSD(T) at 100 highest saddles whose O–O is over 1.7 Å, by up to 49, but on average level with it at 292 shorter ones. So a barrier with a long O–O is probably too high, and its choice between two mechanisms with unlike O–O lengths is unreliable. The products' complex is the lowest oxidised form that was found, which may lie further steps beyond the last saddle. In our own tests, three new searches in place of the one, with an earlier and less thorough way of following them up, moved 102 barriers by 4 kJ/mol (6%) on average, 13 of them by over 10, and by at most 26. Converging and vibrating the structures again in a triple-zeta basis on every atom moved 21 smaller cases' barriers by 1.2 kJ/mol (1.4%) on average, and by at most 4. The forces leave out the grid's response. Adding it, on a finer grid, moved 34 structures' free energies by 0.3 kJ/mol on average (0.4% of a typical barrier), and by at most 3.", "separate_reactants": {"about": "The zero of every level is the cluster alone at 1 mol/L, and the etchant together with its waters at 1 mol/L, each in the continuum.", "cluster": {"centre": "Si2", "centre's_charge": 0.2, "centre's_neighbours": [{"atoms": "Si2–H7", "group": "H, which leaves", "length_ang": 1.489, "bond_order": 0.96, "charge": -0.11}, {"atoms": "Si2–Si1", "group": "SiH₃", "length_ang": 2.347, "bond_order": 1.01, "charge": 0.4, "angle_from_the_leaving_atom": 110}, {"atoms": "Si2–Si3", "group": "SiH₃", "length_ang": 2.348, "bond_order": 1.01, "charge": 0.4, "angle_from_the_leaving_atom": 110}, {"atoms": "Si2–H8", "group": "H", "length_ang": 1.489, "bond_order": 0.96, "charge": -0.11, "angle_from_the_leaving_atom": 108}], "highest_filled_eV": -9.796, "lowest_empty_eV": 1.121}, "etchant_with_its_waters": {"molecules": "HO₂⁻ + H₂O", "highest_filled_eV": -8.452}}, "mechanism": "oxidation in several steps", "lowest_path_found": [{"point": "the reactants' complex", "molecules": "Si₃H₈ + HO₂⁻ + H₂O", "free_energy_at_25_C_kJ_per_mol": {"ωB97M-V": 25.4, "PBE0-D3(BJ)": 30.1, "r²SCAN-D4": 24.2, "LC-ωPBE-D3(BJ)": 31.5, "CCSD(T)": 30.3, "ωB97M-V in C-PCM": 16.1}, "energy_without_thermal_terms_by_ωB97M-V_kJ_per_mol": -27.0, "centre": "Si2", "centre's_charge": 0.23, "centre's_neighbours": [{"atoms": "Si2–H4", "group": "H, which leaves", "length_ang": 1.504, "bond_order": 0.91, "charge": -0.17}, {"atoms": "Si2–Si1", "group": "SiH₃", "length_ang": 2.339, "bond_order": 1.0, "charge": 0.4, "angle_from_the_leaving_atom": 108}, {"atoms": "Si2–Si3", "group": "SiH₃", "length_ang": 2.332, "bond_order": 1.0, "charge": 0.41, "angle_from_the_leaving_atom": 109}, {"atoms": "Si2–H11", "group": "H", "length_ang": 1.487, "bond_order": 0.96, "charge": -0.12, "angle_from_the_leaving_atom": 104}]}, {"point": "saddle 1", "what": "Between the two ends of its descents, Si2–O5 forms.", "unstable_mode_per_cm": "79i", "that_mode_mostly_changes": ["Si2–O5"], "free_energy_at_25_C_kJ_per_mol": {"ωB97M-V": 23.0, "PBE0-D3(BJ)": 27.3, "r²SCAN-D4": 21.7, "LC-ωPBE-D3(BJ)": 30.3, "CCSD(T)": 28.8, "ωB97M-V in C-PCM": 11.0}, "energy_without_thermal_terms_by_ωB97M-V_kJ_per_mol": -29.2, "note": "By ωB97M-V, with the thermal terms, it lies under a neighbouring minimum, and so is no barrier from that side.", "centre": "Si2", "centre's_charge": 0.29, "centre's_neighbours": [{"atoms": "Si2–H4", "group": "H, which leaves", "length_ang": 1.529, "bond_order": 0.84, "charge": -0.23}, {"atoms": "Si2–Si1", "group": "SiH₃", "length_ang": 2.345, "bond_order": 0.98, "charge": 0.38, "angle_from_the_leaving_atom": 100}, {"atoms": "Si2–Si3", "group": "SiH₃", "length_ang": 2.336, "bond_order": 0.99, "charge": 0.38, "angle_from_the_leaving_atom": 103}, {"atoms": "Si2–O5", "group": "O(O)", "length_ang": 2.282, "bond_order": 0.17, "charge": -0.59, "hydrogen_bonds_accepted": 1, "angle_from_the_leaving_atom": 178}, {"atoms": "Si2–H11", "group": "H", "length_ang": 1.488, "bond_order": 0.94, "charge": -0.14, "angle_from_the_leaving_atom": 99}], "other_imaginary_modes_counted_as_real_per_cm": ["24i"]}, {"point": "intermediate 1", "what": "an adduct", "molecules": "Si₃H₉O₂⁻ + H₂O", "free_energy_at_25_C_kJ_per_mol": {"ωB97M-V": 9.6, "PBE0-D3(BJ)": 13.6, "r²SCAN-D4": 6.2, "LC-ωPBE-D3(BJ)": 19.2, "CCSD(T)": 13.9, "ωB97M-V in C-PCM": -6.2}, "energy_without_thermal_terms_by_ωB97M-V_kJ_per_mol": -43.4, "centre": "Si2", "centre's_charge": 0.4, "centre's_neighbours": [{"atoms": "Si2–H4", "group": "H, which leaves", "length_ang": 1.5, "bond_order": 0.9, "charge": -0.17}, {"atoms": "Si2–Si1", "group": "SiH₃", "length_ang": 2.361, "bond_order": 0.93, "charge": 0.33, "angle_from_the_leaving_atom": 124}, {"atoms": "Si2–Si3", "group": "SiH₃", "length_ang": 2.347, "bond_order": 0.97, "charge": 0.34, "angle_from_the_leaving_atom": 118}, {"atoms": "Si2–O6", "group": "O(O)", "length_ang": 1.92, "bond_order": 0.35, "charge": -0.57, "hydrogen_bonds_accepted": 1, "angle_from_the_leaving_atom": 88}, {"atoms": "Si2–H11", "group": "H", "length_ang": 1.577, "bond_order": 0.74, "charge": -0.28, "angle_from_the_leaving_atom": 93}]}, {"point": "saddle 2", "what": "Between the two ends of its descents, H4–O5 forms, Si2–H4 breaks and O5–O6 breaks.", "unstable_mode_per_cm": "671i", "that_mode_mostly_changes": ["H4–O5", "O5–O6"], "free_energy_at_25_C_kJ_per_mol": {"ωB97M-V": 72.4, "PBE0-D3(BJ)": 55.4, "r²SCAN-D4": 23.2, "LC-ωPBE-D3(BJ)": 95.2, "CCSD(T)": 58.7, "ωB97M-V in C-PCM": 56.3}, "energy_without_thermal_terms_by_ωB97M-V_kJ_per_mol": 26.9, "centre": "Si2", "centre's_charge": 0.53, "centre's_neighbours": [{"atoms": "Si2–H4", "group": "H, which leaves", "length_ang": 1.629, "bond_order": 0.5, "charge": -0.17}, {"atoms": "Si2–Si1", "group": "SiH₃", "length_ang": 2.355, "bond_order": 0.95, "charge": 0.32, "angle_from_the_leaving_atom": 95}, {"atoms": "Si2–Si3", "group": "SiH₃", "length_ang": 2.365, "bond_order": 0.93, "charge": 0.32, "angle_from_the_leaving_atom": 92}, {"atoms": "Si2–O5", "group": "O(O)", "length_ang": 1.74, "bond_order": 0.58, "charge": -0.6, "hydrogen_bonds_accepted": 0, "angle_from_the_leaving_atom": 61}, {"atoms": "Si2–H11", "group": "H", "length_ang": 1.52, "bond_order": 0.79, "charge": -0.23, "angle_from_the_leaving_atom": 157}], "other_changing_bonds": [{"atoms": "H4–O5", "length_ang": 1.72, "bond_order": 0.22}, {"atoms": "O5–O6", "length_ang": 1.706, "bond_order": 0.71}]}, {"point": "the products' complex", "molecules": "Si₃H₇O⁻ + 2 H₂O", "free_energy_at_25_C_kJ_per_mol": {"ωB97M-V": -413.4, "PBE0-D3(BJ)": -411.7, "r²SCAN-D4": -416.1, "LC-ωPBE-D3(BJ)": -412.2, "CCSD(T)": -426.5, "ωB97M-V in C-PCM": -423.6}, "energy_without_thermal_terms_by_ωB97M-V_kJ_per_mol": -464.6, "centre": "Si2", "centre's_charge": 0.74, "centre's_neighbours": [{"atoms": "Si2–H4", "group": "H(O), which leaves", "length_ang": 2.781, "bond_order": 0, "charge": 0.37}, {"atoms": "Si2–Si1", "group": "SiH₃", "length_ang": 2.363, "bond_order": 0.93, "charge": 0.31}, {"atoms": "Si2–Si3", "group": "SiH₃", "length_ang": 2.365, "bond_order": 0.93, "charge": 0.29}, {"atoms": "Si2–O5", "group": "O", "length_ang": 1.611, "bond_order": 0.93, "charge": -1.08, "hydrogen_bonds_accepted": 1}, {"atoms": "Si2–H11", "group": "H", "length_ang": 1.504, "bond_order": 0.86, "charge": -0.2}]}], "barrier": {"at_25_C_kJ_per_mol": {"ωB97M-V": 72.4, "PBE0-D3(BJ)": 55.4, "r²SCAN-D4": 24.2, "LC-ωPBE-D3(BJ)": 95.2, "CCSD(T)": 58.7, "ωB97M-V in C-PCM": 62.5}, "range_over_the_methods_kJ_per_mol": 71.0, "that_range_as_percent_of_ωB97M-V's_barrier": 98, "by_ωB97M-V_it_runs": "from the separate reactants to saddle 2", "its_parts_by_ωB97M-V_kJ_per_mol": {"energy_in_a_vacuum": -85.3, "the_continuum": 112.1, "zero_point_energy": 0.5, "thermal_enthalpy": 0.9, "minus_T_times_entropy": 44.1}, "the_same_rise_by_the_structures'_B3LYP-D4_kJ_per_mol": 69.8, "the_same_rise_in_repeats_kJ_per_mol": {"ωB97M-V/def2-QZVPPD": 71.6, "ωB97M-V by Psi4": 72.0}}, "rates": [{"celsius": 25, "barrier_by_ωB97M-V_kJ_per_mol": 72.4, "log10_of_the_rate_per_second_with_1_mol_per_L_of_etchant": {"ωB97M-V": 0.1, "PBE0-D3(BJ)": 3.1, "r²SCAN-D4": 8.6, "LC-ωPBE-D3(BJ)": -3.9, "CCSD(T)": 2.5, "ωB97M-V in C-PCM": 1.8}, "log10_of_the_dilute_rate_constant_from_the_separate_reactants_by_ωB97M-V_L_per_mol_s": 0.1}, {"celsius": 80, "barrier_by_ωB97M-V_kJ_per_mol": 80.8, "log10_of_the_rate_per_second_with_1_mol_per_L_of_etchant": {"ωB97M-V": 0.9, "PBE0-D3(BJ)": 3.4, "r²SCAN-D4": 8.1, "LC-ωPBE-D3(BJ)": -2.5, "CCSD(T)": 2.9, "ωB97M-V in C-PCM": 3.3}}], "net_reaction": {"about": "That bond's reaction with the neutral reagent, between separate molecules in the continuum with no explicit water, each at 1 mol/L but for water, which is pure. The path's own products may differ from these, as by taking up water. Against eight measured equilibria, ωB97M-V's net reactions are 28 kJ/mol (109%) too favourable for the four in which HF replaces a borate's OH, and 6 (47%) off on average for the rest.", "smiles": "OO + [SiH3][SiH2][SiH3] >> O + O[SiH]([SiH3])[SiH3]", "free_energy_at_25_C_kJ_per_mol": {"ωB97M-V": -398.8, "PBE0-D3(BJ)": -393.0, "r²SCAN-D4": -395.1, "LC-ωPBE-D3(BJ)": -399.4, "CCSD(T)": -409.6, "ωB97M-V in C-PCM": -396.2}, "energy_without_thermal_terms_by_ωB97M-V_kJ_per_mol": -415.7}, "starts_in_the_search": 9198, "series": ["Si–H, with H or SiH₃ on the centre, in which what changes is the number of SiH₃ groups on the centre", "MH–H with two M′H₃ groups, in which what changes is the elements M and M′", "SiH(SiH₃)₂–H with each etchant"], "structures_ang": {"the separate cluster": ["Si 0.111 -1.782 0.814", "Si -0.860 0.305 0.353", "Si 0.521 1.559 -1.073", "H 0.327 -2.533 -0.451", "H 1.427 -1.596 1.481", "H -0.759 -2.597 1.703", "H -2.189 0.105 -0.289", "H -1.071 1.049 1.626", "H -0.070 2.893 -1.359", "H 0.709 0.839 -2.360", "H 1.854 1.757 -0.445"], "the reactants' complex": ["Si -0.112 -1.660 1.737", "Si -0.089 0.676 1.619", "Si 1.132 1.449 -0.211", "H 0.523 1.202 2.888", "O -1.022 -0.266 -0.734", "O -2.059 0.626 -1.256", "O 0.073 -1.289 -2.828", "H 0.591 -2.162 2.955", "H 0.575 -2.270 0.569", "H -1.500 -2.193 1.796", "H -1.467 1.234 1.619", "H 0.277 2.165 -1.199", "H 2.174 2.446 0.193", "H 1.870 0.355 -0.894", "H -1.578 1.463 -1.389", "H 0.961 -0.907 -2.872", "H -0.349 -0.869 -1.992"], "saddle 1": ["Si -0.207 -1.730 1.626", "Si -0.719 0.524 1.228", "Si 0.903 1.743 0.071", "H -0.607 1.085 2.646", "O -0.875 -0.371 -0.866", "O -1.775 0.374 -1.740", "O 0.992 -1.251 -2.487", "H 0.459 -1.917 2.949", "H 0.705 -2.311 0.605", "H -1.438 -2.571 1.647", "H -2.136 0.879 0.943", "H 0.356 2.289 -1.207", "H 1.466 2.910 0.814", "H 2.058 0.873 -0.286", "H -1.295 1.208 -1.893", "H 1.818 -0.831 -2.206", "H 0.295 -0.902 -1.843"], "intermediate 1": ["Si 1.406 0.489 1.811", "Si 0.814 0.673 -0.466", "Si -1.421 1.150 -1.000", "H 1.781 0.497 -1.600", "O 0.244 -1.770 -1.747", "O 0.595 -1.234 -0.432", "O -1.448 -2.119 1.111", "H 1.287 -0.828 2.502", "H 2.822 0.929 1.999", "H 0.572 1.453 2.589", "H 1.095 2.221 -0.359", "H -2.011 2.000 0.077", "H -2.350 -0.006 -1.175", "H -1.521 1.961 -2.251", "H 1.093 -1.736 -2.222", "H -2.253 -1.893 0.625", "H -0.707 -1.788 0.537"], "saddle 2": ["Si -1.423 -0.518 1.451", "Si 0.488 -0.069 0.149", "Si 1.836 1.305 1.522", "H 1.291 -1.412 0.602", "O 0.996 -1.194 -1.078", "O 0.570 -0.848 -2.693", "O -2.131 -0.674 -2.560", "H -2.289 -1.567 0.836", "H -1.063 -1.018 2.811", "H -2.291 0.683 1.645", "H -0.030 0.988 -0.814", "H 3.168 1.587 0.903", "H 1.224 2.641 1.801", "H 2.124 0.675 2.845", "H 1.014 0.009 -2.805", "H -1.139 -0.687 -2.598", "H -2.345 0.099 -2.017"], "the products' complex": ["Si 0.033 -1.603 -2.326", "Si 0.249 -0.642 -0.178", "Si 1.801 1.128 -0.410", "H -1.580 -0.744 1.915", "O -1.156 -0.174 0.458", "O -1.877 -1.097 2.811", "O -1.440 2.384 1.000", "H -0.855 -2.802 -2.329", "H 1.353 -2.035 -2.872", "H -0.547 -0.636 -3.302", "H 0.960 -1.678 0.650", "H 3.107 0.635 -0.940", "H 2.086 1.814 0.885", "H 1.318 2.174 -1.356", "H -1.282 -0.679 3.450", "H -1.325 1.403 0.799", "H -0.847 2.553 1.746"]}, "run_times": ["search by a learned potential (OrbMol-v2) plus a model of solvation, 3 runs (11 to 17 atoms): 17 to 1,031 s each on 16 vCPUs (AMD EPYC).", "convergence of saddles, with the descents to their ends, by B3LYP-D4 in C-PCM water, in PySCF, 2 runs (17 atoms): 442 to 532 s each on 4 vCPUs (AMD EPYC).", "relaxation of the lowest candidates by B3LYP-D4 in C-PCM water, in PySCF, 8 runs (3 to 17 atoms): 17 to 272 s each on 4 vCPUs (AMD EPYC).", "vibrations by B3LYP-D4 in C-PCM water, in PySCF, 5 runs (17 atoms): 123 to 238 s each on 16 vCPUs (AMD EPYC, Intel Xeon).", "vibrations by B3LYP-D4 in C-PCM water, in PySCF, 5 runs (3 to 12 atoms): 7 to 205 s each on 4 vCPUs (AMD EPYC).", "search by a learned potential (OrbMol-v2) plus a model of solvation, 3 runs (3 to 6 atoms): 10 to 418 s each on 4 vCPUs (AMD EPYC).", "def2-TZVPD single points in PySCF, in four functionals in SMD water, and in ωB97M-V also in C-PCM and a vacuum, 10 runs (3 to 17 atoms): 18 to 328 s each on 4 vCPUs (AMD EPYC).", "ωB97M-V/def2-QZVPPD single point in SMD water, in PySCF, 7 runs (6 to 17 atoms): 16 to 255 s each on 4 vCPUs (AMD EPYC)."]}